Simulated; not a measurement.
{"formula": "CaMg2SbAs", "space_group": "P3m1", "property": "infrared spectrum", "method": {"name": "r²SCAN+rVV10, from the harmonic vibrations at Γ and the Born charges, with the response to a field in r²SCAN", "program": "dft", "known_error": "In our tests of r²SCAN on 200 measured infrared and Raman lines of 41 crystals, half of the frequencies were within 1.6% and nine in ten within 7%, soft ones worst, but no intensity was compared with a measurement."}, "notes": ["By symmetry, the optical modes are 4A1 + 4E, seen in both Raman and infrared spectra.", "Only a few kinds of bond are examined in naming a mode's motion, so it may also stretch others.", "The lines are at their harmonic, transverse frequencies. Stability away from Γ wasn't calculated. Intensities are areas, averaged over directions and for a mole of the formula as it's written. A relative one has the largest as 100. Brackets give the direction of the field that is absorbed. Only the main shares of the kinetic energy are given.", "The values leave out spin–orbit coupling.", "The remaining notes are on the crystal's structure and ground state.", "The gap in r²SCAN+rVV10 is typically 20 to 30% too narrow, by our tests.", "With spin–orbit coupling a gap in r²SCAN+rVV10 is usually too narrow, so it needn't be nearer the real one than the gap without."], "values": {"infrared_active_lines": 8, "strongest_line_cm-1": 237, "its_intensity_km_per_mol": 724, "total_intensity_km_per_mol": 1727, "highest_polar_longitudinal_frequency_cm-1": 286, "lines": [{"frequency_cm-1": 97, "symmetry": "E (⊥ c)", "relative_intensity": 0, "raman_active": true, "kinetic_energy": "As 48%, Sb 39%"}, {"frequency_cm-1": 147, "symmetry": "A1 (∥ c)", "relative_intensity": 0, "raman_active": true, "kinetic_energy": "Sb 50%, As 46%"}, {"frequency_cm-1": 149, "symmetry": "E (⊥ c)", "relative_intensity": 43, "raman_active": true, "kinetic_energy": "Ca 86%"}, {"frequency_cm-1": 172, "symmetry": "A1 (∥ c)", "relative_intensity": 66, "raman_active": true, "kinetic_energy": "Ca 60%, As 22%"}, {"frequency_cm-1": 237, "symmetry": "E (⊥ c)", "relative_intensity": 100, "raman_active": true, "kinetic_energy": "Mg 79%, As 18%", "motion": "stretches Mg–As"}, {"frequency_cm-1": 238, "symmetry": "A1 (∥ c)", "relative_intensity": 0, "raman_active": true, "kinetic_energy": "Mg 92%", "motion": "stretches Mg–Sb"}, {"frequency_cm-1": 265, "symmetry": "E (⊥ c)", "relative_intensity": 14, "raman_active": true, "kinetic_energy": "Mg 88%", "motion": "stretches Mg–Sb"}, {"frequency_cm-1": 271, "symmetry": "A1 (∥ c)", "relative_intensity": 15, "raman_active": true, "kinetic_energy": "Mg 76%, Ca 18%", "motion": "stretches Mg–As"}]}, "structure": {"cell": {"a": 4.494, "c": 7.31}, "sites": [["Ca", "1a", 0, 0, 0], ["Mg", "1b", "1/3", "2/3", 0.3447], ["Mg", "1c", "2/3", "1/3", 0.6075], ["Sb", "1b", "1/3", "2/3", 0.7442], ["As", "1c", "2/3", "1/3", 0.2387]], "relaxed_in": "r²SCAN+rVV10", "starting_structure": "a calculated one from the Open Quantum Materials Database"}, "ground_state": {"method": "r²SCAN+rVV10", "program": "dft", "energy_above_hull_meV_per_atom": 24, "magnetic_order": "none"}, "notes_on_the_results": {"notes": ["The Born charges, as means over directions and each element's atoms, are 2.41 for Ca, 1.75 for Mg, −2.87 for Sb and −3.05 for As."]}, "run_times": {"this_property": ["r²SCAN+rVV10 finite-difference Γ-point phonons with their ground state (5 atoms, 144 k-points): 20 s on 16 vCPUs (AMD EPYC).", "r²SCAN DFPT permittivity and Born charges with their ground state (5 atoms, 144 k-points, 405-point k-mesh for the density and further k-points of its own for the field's response): 63 s on 4 vCPUs (AMD EPYC).", "Together these used 9.5 vCPU-minutes."]}}